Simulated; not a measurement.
{"formula": "MgCd7Te8", "space_group": "F-43m", "property": "vacancy", "of": {"defect": "Te vacancy", "site": ["Te", "16e", 0.625, 0.625, 0.625], "charge": 0}, "method": {"name": "r²SCAN+rVV10 supercell, relaxed in a fixed cell", "program": "dft", "known_error": "In 25 pure metals the vacancy's energy was 0.3 eV from the measured one on average and up to 1.1 eV off, and five vacancies other than O's in compounds with a gap were 0.2 to 1.1 eV too low; no alloy or metallic compound was checked, and of magnetic compounds only two oxides, whose O vacancies were 0.3 and 0.9 eV too high."}, "notes": ["It is in a supercell of 64 atoms that repeats every 13.0 Å.", "In the compound the chemical potential of Te is at most its element's, and wherever it is lower, the vacancy costs less by as much.", "Only the neutral defect was calculated, though in a crystal with a gap a charged one may cost less.", "An element's sites are numbered in the order in which the structure lists them.", "The values leave out spin–orbit coupling.", "The remaining notes are on the crystal's structure and ground state.", "The gap in r²SCAN+rVV10 is typically 20 to 30% too narrow, by our tests.", "With spin–orbit coupling a gap in r²SCAN+rVV10 is usually too narrow, so it needn't be nearer the real one than the gap without."], "caution": "The crystal's structure or ground state is in some doubt; see the notes after the results.", "structure": {"cell": {"a": 13.013}, "sites": [["Mg", "4a", 0, 0, 0], ["Cd", "4b", 0.5, 0.5, 0.5], ["Cd", "24g", 0.0007, 0.25, 0.25], ["Te", "16e", 0.1236, 0.1236, 0.1236], ["Te", "16e", 0.625, 0.625, 0.625]], "relaxed_in": "r²SCAN+rVV10", "starting_structure": "an ordered model of a disordered alloy, made by putting other elements into a structure from the Materials Project or the Crystallography Open Database and relaxing it with the learned potential PET-OMat"}, "values": {"formation_energy_with_its_atom_put_in_its_element_eV": 2.86, "the_same_with_no_atom_moved_eV": 3.84, "element_as": "trigonal Te (space group P3_121)", "change_of_net_moment_muB": 0.0}, "ground_state": {"method": "r²SCAN+rVV10", "program": "dft", "energy_above_hull_meV_per_atom": 1, "magnetic_order": "none"}, "notes_on_the_results": {"notes": ["Of the sites that DFT relaxed, the cheapest is Te2.", "Relaxing moves the nearest atoms: 4 Cd by between 0.83 Å inwards and 0.65 Å outwards. The distances that shorten by 0.4 Å or more, to under 3.6 Å, are 3 Cd–Cd from 4.61 to 3.15 Å.", "The crystal's gap in r²SCAN+rVV10 is 1.37 eV, and the vacancy leaves no level deep in it, and no free electrons or holes. Its filled levels lie in the valence band or near it, so any electrons that it frees lie that low, which doesn't rule out a deep donor.", "A learned potential (PET-OMat) gave DFT its first guesses. It also pushed the atoms around this vacancy to look for other minima, and the lowest that it reached in that way led DFT to the form that counts. Such a search can miss a still lower one. Also relaxed: Te1, 0.16 eV higher (its largest move is Cd's 0.82 Å and its shortest new contact is Cd–Cd at 3.16 Å); Te2 from the undistorted crystal, 0.20 eV higher (its largest move is Cd's 1.16 Å and its shortest new contact is Cd–Cd at 3.36 Å); Te2 from its first guess, 0.23 eV higher (its largest move is Cd's 0.66 Å and its shortest new contact is Cd–Cd at 3.53 Å).", "The remaining notes are on the crystal's structure and ground state.", "The ground state's band edges weren't searched for again with spin–orbit coupling, so its gap with that may be too wide."]}, "run_times": {"this_property": ["The learned potential PET-OMat, relaxations of a supercell with a vacancy (63 atoms, 2 defect positions): 47 s on 16 vCPUs (AMD EPYC).", "r²SCAN+rVV10 relaxation in a fixed cell, 7 runs (4 k-points): from 32 s (63 atoms, 5 steps) to 71 s (63 atoms, 7 steps) on 16 vCPUs (AMD EPYC), summing to 6.2 min.", "r²SCAN+rVV10 single point, 15 runs (63 atoms): from 19 s (4 k-points) to 53 s (4 k-points, spin-polarised) on 16 vCPUs (AMD EPYC), summing to 9.9 min.", "r²SCAN+rVV10 single point (16 atoms, 32 k-points): 18 s on 4 vCPUs (AMD EPYC).", "Together these used 4.5 vCPU-hours.", "Its runs, timed or not, include those on the perfect crystal, but not any shared ones behind its element's energy."]}}